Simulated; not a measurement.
{"formula": "YMgZn10", "space_group": "Pmmm", "property": "Bader charges", "method": {"name": "r²SCAN, with Bader's analysis of the density", "program": "our DFT code", "known_error": "In our tests on over 100 crystals, our DFT code's and VASP's mean charges of an element differed by 0.01 e in the median, and by about 0.3 e at most, in perchlorates, where our DFT code's match a calculation with all the electrons."}, "notes": ["Sites are numbered by element in the order of the structure's list, and are given only where an element's atoms differ by 0.05 e or more.", "A Bader charge is not an oxidation state: in a salt it's usually smaller, and in an alloy it also counts how the atoms share the space.", "Our own script averages the atoms' charges, and gives any maximum of the density on a bond between two like atoms of a non-metal or metalloid to those atoms.", "Electrons between the atoms, as in an electride, count as an atom's unless the density has a maximum there."], "values": {"mean_charges_e": {"Y": 1.62, "Mg": 1.56, "Zn": -0.32}, "charges_of_unlike_sites_e": {"Zn1": -0.23, "Zn2": -0.3, "Zn3": -0.36, "Zn4": -0.39, "Zn5": -0.29}, "mean_basin_volumes_Å3": {"Y": 16.4, "Mg": 7.6, "Zn": 17.1}}, "structure": {"cell": {"a": 4.192, "b": 5.137, "c": 9.048}, "sites": [["Y", "1a", 0, 0, 0], ["Mg", "1g", 0, 0.5, 0.5], ["Zn", "1d", 0.5, 0, 0.5], ["Zn", "1f", 0.5, 0.5, 0], ["Zn", "2q", 0, 0, 0.3437], ["Zn", "2r", 0, 0.5, 0.185], ["Zn", "4v", 0.5, 0.2434, 0.2427]], "relaxed_in": "r²SCAN", "starting_structure": "a calculated one from the Alexandria database"}, "ground_state": {"method": "r²SCAN", "program": "our DFT code", "energy_above_hull_meV_per_atom": 56, "magnetic_order": "none"}, "run_times": {"this_property": ["Our DFT code, r²SCAN single point with Bader charges (12 atoms, 448 k-points): 44 s on 4 vCPUs (AMD EPYC)."]}}